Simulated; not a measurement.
{"formula": "HfNb2Mo2", "space_group": "Cmcm", "property": "relaxed structure and formation energy", "method": {"name": "r²SCAN", "program": "dft", "known_error": "On alloys and other crystals with few anions or none in our tests, it missed measured formation enthalpies by 0.05 eV per atom and volumes by 1.5% on average. Its competing phases and elements may have used any of our builds. Put on one zero, their energies agreed within 0.13 meV per atom in nine of ten, but about one magnetic run in fifty ended in another state."}, "notes": ["A learned potential took the relaxation's first steps, and DFT finished it. No distortion of lower symmetry was looked for, except any that an order of spins or orbitals brings, so the crystal may be unstable against one.", "The values with spin–orbit coupling rest on a further run, with no atom moved. All the others leave it out.", "The hull is built from a list of measured and predicted phases of these elements, in the same method. Most of those were relaxed by a learned potential and then loosely by DFT, which in a few left the potential's cell as it was.", "In our tests the cohesive energies of 22 transition metals missed by 0.4 eV per atom on average, and a compound carries its elements' errors in proportion.", "The states at the Fermi level are averaged over about 0.1 eV.", "A label such as Nb1 counts that element's sites, in the structure's order.", "The formation energy is relative to hcp Hf, bcc Nb and bcc Mo.", "Our list of phases has no other structure of this formula, so none was compared."], "values": {"formation_energy_eV_per_atom": -0.051, "energy_above_hull_meV_per_atom": 65, "cohesive_energy_eV_per_atom": 6.15, "band_gap_eV": 0.0, "states_at_fermi_level_per_eV_per_atom": 1.08, "unenhanced_sommerfeld_coefficient_mJ_per_K2_per_mol_of_atoms": 2.55, "density_g_per_cm3": 10.49, "volume_Å3_per_atom": 17.6, "magnetic_order": "none", "formation_energy_with_spin_orbit_eV_per_atom": -0.055, "band_gap_with_spin_orbit_eV": 0.0, "states_at_fermi_level_with_spin_orbit_per_eV_per_atom": 1.07, "dimensions_of_bonding": 3, "is_polar": false, "nearest_neighbours_Å": {"Nb–Mo": 2.69, "Hf–Mo": 2.84}, "neighbours": {"Hf": "6 Mo (2 at 2.84 and 4 at 2.86 Å), 6 Nb (2 at 3.01, 2 at 3.20 and 2 at 3.25 Å) and 2 Hf at 3.28 Å", "Nb1": "4 Mo (2 at 2.69 and 2 at 3.42 Å), 6 Nb (4 at 2.89 and 2 at 3.28 Å) and 4 Hf (2 at 3.01 and 2 at 3.20 Å)", "Nb2": "8 Mo (2 at 2.72, 2 at 2.81 and 4 at 2.86 Å), 2 Hf at 3.25 Å and 4 Nb (2 at 3.25 and 2 at 3.28 Å)", "Mo1": "6 Nb (2 at 2.69, 2 at 2.81 and 2 at 3.42 Å), 4 Hf at 2.86 Å and 4 Mo (2 at 3.28 and 2 at 3.32 Å)", "Mo2": "6 Nb (2 at 2.72 and 4 at 2.86 Å), 2 Hf at 2.84 Å and 6 Mo (2 at 3.15, 2 at 3.28 and 2 at 3.32 Å)"}, "lowest_mixture_of_other_formulas": [{"formula": "Nb2Mo", "space_group": "I4/mmm", "share_of_atoms": 0.48, "formation_energy_eV_per_atom": -0.1, "structure_is_from": "Alexandria"}, {"formula": "Hf2NbMo3", "space_group": "R-3m", "share_of_atoms": 0.48, "formation_energy_eV_per_atom": -0.143, "structure_is_by_analogy": true}, {"formula": "Hf", "share_of_atoms": 0.04}], "energy_above_that_mixture_meV_per_atom": 65}, "structure": {"cell": {"a": 3.278, "b": 22.863, "c": 4.697}, "sites": [["Hf", "4c", 0, 0.1471, 0.25], ["Nb", "4c", 0, 0.7577, 0.25], ["Nb", "4c", 0, 0.9509, 0.25], ["Mo", "4c", 0, 0.3513, 0.25], ["Mo", "4c", 0, 0.5459, 0.25]], "relaxed_in": "r²SCAN", "before_relaxation": {"source": "a calculated one from the Alexandria database", "space_group": "Cmcm", "cell": {"a": 3.287, "b": 23.022, "c": 4.688}, "sites": [["Hf", "4c", 0, 0.1474, 0.25], ["Nb", "4c", 0, 0.7564, 0.25], ["Nb", "4c", 0, 0.9508, 0.25], ["Mo", "4c", 0, 0.3513, 0.25], ["Mo", "4c", 0, 0.5465, 0.25]]}}, "notes_on_the_results": {"notes": ["No lower state came from starting with parallel or opposed spins."]}, "run_times": {"relaxation_and_ground_state": ["The learned potential PET-MAD, first guess at the structure, which DFT may not use (10 atoms): 17 s on 4 vCPUs (AMD EPYC).", "r²SCAN single point, 16 runs (10 atoms): from 16 s (288 k-points, light settings) to 41 s (288 k-points, spin-polarised, light settings) on 4 vCPUs (AMD EPYC), summing to 6.8 min.", "r²SCAN single point, 4 runs (20 atoms, 144 k-points, spin-polarised, light settings): 22 to 34 s each on 16 vCPUs (AMD EPYC), summing to 1.8 min.", "r²SCAN relaxation, 2 runs (10 atoms, 6 steps): 16 s (336 k-points) and 27 s (540 k-points) on 16 vCPUs (AMD EPYC).", "r²SCAN single point with band energies (10 atoms, 336 k-points, bands at 227 k-points): 14 s on 16 vCPUs (AMD EPYC).", "r²SCAN single point with density of states (10 atoms, 100 k-points, 800-point k-mesh for the density of states): 8 s on 16 vCPUs (AMD EPYC).", "r²SCAN+SOC single point with density of states (10 atoms, 100 k-points, 800-point k-mesh for the density of states): 25 s on 16 vCPUs (AMD EPYC).", "Together these used 82 vCPU-minutes."]}}